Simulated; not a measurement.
{"formula": "Cu2GeS3", "space_group": "Cc", "property": "elastic stiffness", "method": {"name": "r²SCAN, from the stresses under strains of about 1% with the atoms relaxed, at 0 K", "program": "dft", "known_error": "In our tests of r²SCAN on semiconductors and insulators without moments, the bulk modulus was typically 6% from the measured one (167 crystals), and the shear modulus 4%, mostly too high (57)."}, "notes": ["The constants are the independent ones, in Voigt's notation, with x along a and y in the plane of a and b.", "The first three moduli are a polycrystal's, as Hill's means of Reuss's and Voigt's bounds, and they give the sound speeds and the Debye temperature. The hydrostatic bulk modulus is a single crystal's, in the limit of zero pressure. The minimum conductivity is Cahill's estimate of what vibrations alone would carry in the same solid fully disordered, at high temperature, and isn't the crystal's.", "An elastically stable crystal can still have unstable vibrations.", "The remaining notes are on the crystal's structure and ground state.", "r²SCAN puts Cu's and Ag's filled d levels too high, so such a compound's gap is typically 0.6 to 1.1 eV too narrow, and can close."], "structure": {"cell": {"a": 6.423, "b": 11.212, "c": 6.443, "beta": 109.04}, "sites": [["Cu", "4a", 0, 0.0847, 0], ["Cu", "4a", 0.0039, 0.2523, 0.4994], ["Ge", "4a", 0.0199, 0.4125, 0.0187], ["S", "4a", 0.3793, 0.0823, 0.1329], ["S", "4a", 0.3806, 0.2471, 0.626], ["S", "4a", 0.3839, 0.4155, 0.1242]], "relaxed_in": "r²SCAN", "starting_structure": "a calculated one from the Materials Project"}, "values": {"bulk_modulus_GPa": 82.1, "shear_modulus_GPa": 37.0, "young_modulus_GPa": 96.5, "poisson_ratio": 0.3, "elastically_stable": true, "elastic_constants_GPa": {"C11": 145, "C12": 56.5, "C13": 47.6, "C22": 146, "C23": 48.4, "C33": 143, "C44": 30.7, "C55": 31.5, "C66": 42.5, "C15": 13.4, "C25": -13.5, "C35": 0.8, "C46": -12.2}, "density_g_per_cm3": 4.48, "hydrostatic_bulk_modulus_GPa": 82.1, "bulk_modulus_bounds_GPa": [82.1, 82.1], "shear_modulus_bounds_GPa": [34.3, 39.7], "universal_anisotropy_index": 0.8, "bulk_over_shear_modulus": 2.22, "young_moduli_along_x_y_z_GPa": [107, 106, 120], "linear_compressibilities_along_x_y_z_per_TPa": [3.96, 3.86, 4.36], "longitudinal_sound_speed_km_per_s": 5.42, "transverse_sound_speed_km_per_s": 2.87, "mean_sound_speed_km_per_s": 3.21, "debye_temperature_K": 363, "minimum_lattice_thermal_conductivity_W_per_m_K": 0.9}, "measured": ["Measured: Debye temperature 254 K (300 K).", "Measured: density 4.36 g/cm³.", "Measured: density 4.413 g/cm³ (monoclinic, calculated from X-ray cell).", "Measured: longitudinal speed of sound 5.66 km/s (298 K, ultrasonic)."], "ground_state": {"method": "r²SCAN", "program": "dft", "energy_above_hull_meV_per_atom": 9, "magnetic_order": "none"}, "run_times": {"this_property": ["r²SCAN relaxation in a fixed cell for the elastic constants, 8 runs (12 atoms, 9×9×9 k-mesh): from 2.3 min to 5.8 min (both of those: 5 steps) on 16 vCPUs, summing to 34 min."]}}